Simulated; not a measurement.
{"formula": "CaIrTeO6", "space_group": "P-31c", "property": "band gap", "method": {"name": "HSE06, without phonons or spin–orbit coupling", "program": "The DFT code (and the DFT code for the ground state's spin–orbit coupling)", "known_error": "In our one test on a magnet of a 4d or 5d metal HSE06's gap was about 2 eV wider than the measured one, and in 44 magnetic insulators of 3d metals it missed by 0.7 eV on average."}, "notes": ["HSE06's band edges were sought on its k-mesh, at points where the ground state's bands lie at or near their edges, and where its own levels pointed to a narrower gap. So a place that symmetry doesn't fix is usually taken from those bands, and is only rough.", "Spin–orbit coupling, which is left out, may change this gap.", "An atomic sphere holds only a third to three quarters of a 4d or 5d ion's spin.", "Coordinates of k are in the reciprocal axes of the conventional cell.", "The remaining notes are on the crystal's structure and ground state.", "The magnetic orders were compared without spin–orbit coupling, which is strong on Ir, and can change which is lowest.", "r²SCAN can choose the wrong magnetic order, or give one to a crystal that really has none."], "caution": "Some of these results are doubtful; see the notes after them.", "structure": {"cell": {"a": 5.228, "c": 9.957}, "sites": [["Ca", "2b", 0, 0, 0], ["Ir", "2c", "1/3", "2/3", 0.25], ["Te", "2d", "2/3", "1/3", 0.25], ["O", "12i", 0.0069, 0.3674, 0.6434]], "relaxed_in": "r²SCAN", "starting_structure": "a calculated one from the Alexandria database"}, "values": {"band_gap_eV": 1.67, "gap_type": "indirect", "valence_top_at": "M", "conduction_bottom_at": "A", "least_direct_gap_eV": 1.76, "least_direct_gap_at": "near k = (0.25, 0.25, 0.5)", "band_gap_with_spin_orbit_eV": null, "sizes_of_the_largest_moments_within_atomic_spheres_μB": {"Ir": 0.49, "O": 0.12}}, "ground_state": {"method": "r²SCAN", "program": "The DFT code, and the DFT code for spin–orbit coupling, in r²SCAN's locally collinear form", "energy_above_hull_meV_per_atom": 33, "band_gap_eV": 0.37, "band_gap_with_spin_orbit_eV": 0.38, "magnetic_order": "antiferromagnetic", "kind_of_order_is_decided_in_this_method": false}, "notes_on_the_results": {"notes": ["HSE06 can hold up moments and open a false gap in a compound of a 4d or 5d metal that is really a metal, as many ruthenates and molybdates are.", "HSE06 with spin–orbit coupling isn't set up here for magnets. The change that the coupling makes in r²SCAN would leave a gap of 1.66 eV, but what it does to this partly filled shell there needn't hold in HSE06.", "The remaining notes are on the crystal's structure and ground state.", "The magnetic order is undecided, since the lowest states are too close to rank with confidence.", "The gap depends on the order: in r²SCAN and on the same k-points, another state, with a net moment of 1.0 μB per formula unit, has a gap that is 0.12 eV narrower.", "A distortion to a lower symmetry strains the crystal by up to 1.3% and shifts atoms by up to 0.05 Å, which is averaged out in the structure that is given.", "Spin–orbit coupling takes the ground state's largest spin moment from 0.46 to 0.30 μB.", "The two runs' gaps are 0.38 eV with the coupling and 0.39 eV without it. The gap with the coupling is given as it stands, so its difference from the ground state's own gap includes the change of PAW data. The spins' common axis was held where it started, and another may be lower in energy.", "With spin–orbit coupling, Ir's spin density can point many ways within each atom, and r²SCAN has no unique form for that. The run with it takes the locally collinear form, which follows the spin's direction at each point. The gap and Ir's spin can depend strongly on that choice, and on the code. The projected form, which is the DFT code's default and takes only the spin along one axis, tends to give narrower gaps, and the multicollinear form wider ones. None is known to be the most accurate."]}, "run_times": {"this_property": ["HSE06 single point with band energies (18 atoms, 32 k-points, bands at 5 k-points, spin-polarised): 99 s on 16 vCPUs (AMD EPYC)."]}}